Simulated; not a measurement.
{"material": "NiSi on AlGaAs₂(001)", "family": "semiconductors under one contact", "design": {"semiconductor": "AlGaAs2", "face": "(001)", "contact": "NiSi"}, "name": "NiSi on AlGaAs₂(001)", "semiconductor": "AlGaAs2", "semiconductor_face": "(001)", "contact": "NiSi", "contact_structure": "MnP type", "contact_space_group": "Pnma", "spin": "none, so any magnetic order is left out", "terminating_element": null, "segregated_element": null, "method": "Periodic cells of alternating semiconductor and contact, each with two interfaces and its own orientation of the contact, which takes the strain. The learned potential PET-MAD chose each cell's endings and arrangement. Our DFT code then relaxed all but the semiconductor's middle in r²SCAN (PAW, 480 eV). A barrier joins r²SCAN's Fermi level to the bulk's HSE06 band edges through the electrostatic potential in that middle, with spin–orbit coupling in the valence edge. It and the interface energy are means of the cell's two interfaces. The interface energy is against the bulk semiconductor and the strained contact, whose strain energy is the learned potential's, at the chemical potentials given, which are in the middle of any range that is left free, and against the pure element for any added atoms. That with no reservoir has each cell at the potentials that favour it least, of those that the two crystals allow with the difference between the two mixed elements held as given. A relaxation has settled once its forces are under 0.12 eV/Å and the next step promises under 0.03 eV, or once they are under 0.35 eV/Å and two steps have gained under 0.03 eV.", "check_against_measurements": {"summary": "The calculated electron barriers were compared with 84 published values, for cleanly laid metals and a few silicides on 16 semiconductors, and their difference between two semiconductors under one contact was 0.42 eV off (root mean square), or 0.38 eV without two partly finished cases. Diamond, SiC, GaN and ZnO were then set aside, as their barriers had been 0.6 to 1.2 eV off in separate checks of changing the contact, and on the other eleven it was 0.30 eV off, against 0.58 eV for predicting none, with barriers that were 0.16 eV too low on average, and nearly 0.4 eV on ZnS, ZnTe and CdTe. The difference between two contacts on one III–V crystal was worse than predicting none, and so was that between two nitrides or other such compounds on Si or Ge. On Ge, counting a later comparison, six of the seven contacts that were calculated under 0.35 eV measure 0.49 to 0.60. The ordered alloys, InAs, GaSb, AlSb, AlP, BP, BAs, BeTe, CdSe, the polar faces of CdS, compound contacts on any of these but Si and Ge, hole barriers, interface energies and the effect of changing the face are unchecked.", "properties": {"electron barrier": {"bar": "missed, with an error in a change of 0.42 eV, against a bar of 0.40 and 1.50 for predicting no change, once two partly finished cases are counted", "least_change_taken_as_resolved": "0.45 eV"}}, "failed": {"a barrier's change between two contacts on one III–V crystal": "an error in a change of 0.22 eV, against a bar of 0.40 and 0.17 for predicting no change", "a barrier's change between two nitrides or other such compounds on Si or Ge": "an error in a change of 0.36 eV, against a bar of 0.40 and 0.26 for predicting no change"}}, "notes": ["arsenic's chemical potential is against its layers as r²SCAN relaxed them, which lie much further apart than in grey arsenic", "every interface is clean and at 0 K; the search lets the outer 3 to 4 Å of each crystal mix, which for a reactive metal can take up most or all of the contact, as that may be only 11 Å thick", "the search is short and can miss the lowest arrangement, and the barriers have no image lowering or band bending", "the k-mesh is shifted to leave out the zone's centre, so states at a band's very edge aren't sampled; a negative barrier means that the Fermi level lies in the band, and its size is rough", "VASP supplied the band edges' small steps from the k-mesh to the true extrema, and the spin–orbit shift", "the two mixed elements' chemical potentials differ as the energies of formation of AlAs and GaAs do, or as nearly as the contact allows", "AlGaAs₂ is an ordered crystal, which stands for the alloy with equal parts", "a parent compound's calculated gap is 0.2 to 0.4 eV too narrow, so this crystal's is probably narrower than the real alloy's"], "caution": "Some of these results are doubtful; see the notes after them.", "electron_barrier_eV": 0.8, "hole_barrier_eV": 0.94, "hse06_band_gap_eV": 1.74, "interface_energy_J_per_m2": 1.45, "interface_energy_with_no_reservoir_J_per_m2": 2.07, "values_are": "means over the cells", "cells_without_a_result": 0, "barrier_standard_error_eV": 0.07, "barrier_standard_error_is": "from the 0.14 eV by which such a contact's cells usually scatter", "chemical_potentials_against_the_elements_eV": {"Al": -0.79, "Ga": -0.45, "As": -0.45, "Ni": -0.48, "Si": -0.48}, "cells": [{"contact_face": "(100)", "contact_strains_percent": [1.9, 1.8], "area_angstrom2": 96.7, "formula": "Al24As55Ga24Ni60Si50", "electron_barrier_eV": 0.75, "hole_barrier_eV": 0.98, "interface_energy_J_per_m2": 1.48, "k_mesh": [6, 2, 1], "largest_force_eV_per_angstrom": 0.054, "relaxation_settled": true, "thickest_mixed_layer_angstrom": 0.0, "contact_atoms": 110, "contact_atoms_over_3.6_angstrom_from_the_semiconductors": 73, "structure_from_the_learned_potential": {"lattice_angstrom": [[4.015, 4.015, 0.0], [-12.044, 12.044, 0.0], [0.928, 2.945, 38.25]], "species": ["Ni", "Ni", "Ni", "Ni", "Ni", "Ni", "Ni", "Ni", "Ni", "Ni", "Si", "Si", "Si", "Si", "Si", "Si", "Si", "Si", "Si", "Si", "Ni", "Ni", "Ni", "Ni", "Ni", "Ni", "Ni", "Ni", "Ni", "Ni", "As", "As", "As", "As", "As", "As", "Al", "Al", "Al", "Al", "Al", "Al", "As", "As", "As", "As", "As", "As", "Ga", "Ga", "Ga", "Ga", "Ga", "Ga", "As", "As", "As", "As", "As", "As", "Al", "Al", "Al", "Al", "Al", "Al", "As", "As", "As", "As", "As", "As", "Ga", "Ga", "Ga", "Ga", "Ga", "Ga", "As", "As", "As", "As", "As", "As", "Al", "Al", "Al", "Al", "Al", "Al", "As", "As", "As", "As", "As", "As", "Ga", "Ga", "Ga", "Ga", "Ga", "Ga", "As", "As", "As", "As", "As", "As", "Al", "Al", "Al", "Al", "Al", "Al", "As", "As", "As", "As", "As", "As", "Ga", "Ga", "Ga", "Ga", "Ga", "Ga", "As", "As", "As", "As", "As", "As", "As", "Ni", "Ni", "Ni", "Ni", "Ni", "Ni", "Ni", "Ni", "Ni", "Ni", "Si", "Si", "Si", "Si", "Si", "Si", "Si", "Si", "Si", "Si", "Ni", "Ni", "Ni", "Ni", "Ni", "Ni", "Ni", "Ni", "Ni", "Ni", "Si", "Si", "Si", "Si", "Si", "Si", "Si", "Si", "Si", "Si", "Ni", "Ni", "Ni", "Ni", "Ni", "Ni", "Ni", "Ni", "Ni", "Ni", "Si", "Si", "Si", "Si", "Si", "Si", "Si", "Si", "Si", "Si", "Ni", "Ni", "Ni", "Ni", "Ni", "Ni", "Ni", "Ni", "Ni", "Ni", "Si", "Si", "Si", "Si", "Si", "Si", "Si", "Si", "Si", "Si"], "cartesian_positions_angstrom": [[-5.34, 12.901, -15.407], [-2.914, 10.455, -15.351], [-0.556, 8.052, -15.298], [-7.788, 15.326, -15.303], [1.88, 5.568, -15.268], [-0.875, 5.26, -15.246], [-8.12, 12.52, -15.259], [-5.672, 10.098, -15.254], [-3.316, 7.72, -15.211], [1.529, 2.889, -15.207], [-2.462, 3.654, -14.428], [-7.303, 8.593, -14.371], [-9.706, 10.934, -14.332], [-0.064, 1.395, -14.276], [-4.816, 6.075, -14.261], [-6.435, 11.751, -13.816], [-1.731, 6.898, -13.681], [-8.84, 14.12, -13.682], [-4.042, 9.476, -13.637], [0.772, 4.467, -13.548], [-6.47, 7.007, -13.001], [-8.933, 9.28, -12.92], [-1.352, 4.788, -12.888], [-11.436, 11.758, -12.862], [-4.03, 4.268, -12.828], [-8.452, 12.026, -12.801], [-1.774, 2.148, -12.733], [-6.192, 9.731, -12.764], [-3.805, 7.404, -12.712], [1.165, 2.379, -12.659], [2.583, 4.011, -11.583], [-6.423, 12.115, -11.398], [-1.919, 8.015, -11.373], [-5.516, 8.011, -11.207], [-10.01, 12.2, -11.143], [-2.474, 3.955, -11.132], [-6.022, 10.095, -9.995], [2.031, 5.898, -9.964], [-1.961, 6.039, -9.916], [-10.072, 10.092, -9.924], [-2.028, 10.017, -9.921], [1.992, 2.213, -9.887], [-8.028, 10.01, -8.566], [-4.038, 10.08, -8.537], [0.033, 5.937, -8.513], [-0.015, 2.057, -8.508], [-4.004, 6.012, -8.527], [-8.04, 14.084, -8.492], [0.018, 8.013, -7.124], [-8.036, 12.035, -7.119], [-4.028, 8.028, -7.119], [0.024, 0.025, -7.082], [-8.019, 8.041, -7.084], [-0.024, 4.011, -7.032], [-6.028, 12.045, -5.687], [-10.022, 12.046, -5.673], [-2.003, 8.026, -5.701], [-6.016, 8.034, -5.672], [2.019, 4.016, -5.668], [-2.028, 4.01, -5.653], [-6.022, 10.037, -4.256], [-10.037, 10.037, -4.256], [-2.007, 6.022, -4.256], [-6.022, 6.022, -4.256], [2.007, 2.007, -4.256], [-2.007, 2.007, -4.256], [-4.015, 10.037, -2.844], [-8.029, 10.037, -2.844], [0.0, 6.022, -2.844], [-4.015, 6.022, -2.844], [-8.029, 14.051, -2.844], [0.0, 2.007, -2.844], [-8.029, 8.029, -1.422], [-8.029, 12.044, -1.422], [-4.015, 4.015, -1.422], [-4.015, 8.029, -1.422], [0.0, 0.0, -1.422], [0.0, 4.015, -1.422], [-6.022, 12.044, 0.0], [-10.037, 12.044, 0.0], [-2.007, 8.029, 0.0], [-6.022, 8.029, 0.0], [2.007, 4.015, 0.0], [-2.007, 4.015, 0.0], [-6.022, 10.037, 1.411], [-10.037, 10.037, 1.411], [-2.007, 6.022, 1.411], [-6.022, 6.022, 1.411], [2.007, 2.007, 1.411], [-2.007, 2.007, 1.411], [-4.015, 10.037, 2.822], [-8.029, 10.037, 2.822], [0.0, 6.022, 2.822], [-4.015, 6.022, 2.822], [-8.029, 14.051, 2.822], [0.0, 2.007, 2.822], [-8.029, 8.029, 4.245], [-8.029, 12.044, 4.245], [-4.015, 4.015, 4.245], [-4.015, 8.029, 4.245], [0.0, 0.0, 4.245], [0.0, 4.015, 4.245], [-6.016, 12.052, 5.717], [-10.032, 12.031, 5.68], [-1.998, 8.014, 5.669], [-6.022, 8.048, 5.684], [1.998, 4.024, 5.682], [-2.017, 3.994, 5.652], [-5.946, 6.022, 7.044], [-2.015, 5.981, 7.045], [1.962, 2.0, 7.057], [1.95, 6.036, 7.089], [-6.049, 10.042, 7.126], [-10.011, 10.059, 7.133], [-3.944, 9.985, 8.396], [-8.066, 14.052, 8.465], [-0.054, 2.026, 8.465], [-0.081, 6.011, 8.517], [-3.956, 5.96, 8.532], [-8.026, 10.086, 8.67], [-7.764, 7.914, 9.826], [3.848, 4.012, 9.852], [-3.73, 8.01, 9.852], [-0.011, 4.015, 9.93], [-0.095, 7.986, 9.999], [-8.095, 12.195, 10.074], [-5.713, 7.989, 11.217], [-10.245, 12.531, 11.246], [-2.06, 3.506, 11.244], [1.92, 4.008, 11.452], [-1.982, 8.424, 11.677], [-6.778, 13.344, 11.94], [-4.515, 11.011, 12.019], [-3.645, 7.048, 12.827], [1.347, 2.1, 12.832], [-8.44, 11.831, 12.906], [-6.337, 6.519, 12.888], [-3.861, 4.14, 12.901], [-1.804, 1.898, 12.916], [-6.001, 9.432, 12.949], [-11.052, 11.411, 13.054], [-1.281, 4.575, 13.046], [-8.798, 9.049, 13.089], [-1.547, 6.693, 13.703], [-8.654, 13.926, 13.802], [-6.396, 11.504, 13.847], [0.833, 4.198, 13.799], [-3.92, 9.064, 13.864], [0.024, 1.07, 14.37], [-4.662, 5.84, 14.415], [-7.149, 8.26, 14.512], [-9.489, 10.697, 14.594], [-2.392, 3.439, 14.578], [1.65, 2.615, 15.336], [-3.132, 7.417, 15.372], [-5.571, 9.838, 15.4], [-7.988, 12.283, 15.434], [-0.786, 5.033, 15.398], [-2.754, 10.179, 15.43], [2.007, 5.348, 15.415], [-0.473, 7.791, 15.43], [-7.63, 15.044, 15.474], [-5.235, 12.595, 15.536], [-2.888, 5.327, 16.336], [-5.24, 7.729, 16.325], [-7.667, 10.161, 16.384], [-10.101, 12.578, 16.335], [-0.447, 2.918, 16.311], [0.347, 6.141, 17.002], [-2.06, 8.529, 17.038], [-4.432, 10.939, 17.024], [-6.87, 13.391, 17.054], [2.744, 3.727, 17.006], [-1.217, 4.57, 17.888], [-3.617, 6.969, 17.908], [-6.002, 9.376, 17.897], [-8.441, 11.819, 17.915], [1.184, 2.174, 17.882], [-3.975, 4.212, 17.982], [-6.357, 6.616, 17.972], [-8.785, 9.024, 18.003], [-11.218, 11.472, 17.982], [-1.571, 1.814, 17.953], [-1.515, 6.665, 18.865], [-3.908, 9.072, 18.858], [-6.338, 11.478, 18.862], [-8.764, 13.919, 18.858], [0.882, 4.275, 18.836], [-2.322, 3.46, 19.535], [-4.723, 5.858, 19.557], [-7.124, 8.264, 19.533], [-9.567, 10.685, 19.534], [0.074, 1.073, 19.534], [-0.758, 5.014, 20.419], [-3.163, 7.42, 20.434], [-5.558, 9.828, 20.404], [-8.001, 12.252, 20.389], [1.632, 2.64, 20.417], [-0.402, 7.773, 20.509], [-2.811, 10.187, 20.505], [-5.208, 12.601, 20.491], [-7.65, 15.038, 20.495], [1.99, 5.374, 20.488], [-2.847, 5.322, 21.394], [-5.27, 7.729, 21.377], [-7.654, 10.148, 21.348], [-10.107, 12.595, 21.36], [-0.471, 2.912, 21.367], [0.358, 6.103, 22.067], [-2.056, 8.558, 22.067], [-4.466, 10.942, 22.067], [-6.859, 13.375, 22.008], [2.746, 3.741, 22.072]]}, "structure_relaxed_in_r2scan": {"lattice_angstrom": [[4.015, 4.015, 0.0], [-12.044, 12.044, 0.0], [0.922, 2.959, 38.206]], "species": ["Ni", "Ni", "Ni", "Ni", "Ni", "Ni", "Ni", "Ni", "Ni", "Ni", "Si", "Si", "Si", "Si", "Si", "Si", "Si", "Si", "Si", "Si", "Ni", "Ni", "Ni", "Ni", "Ni", "Ni", "Ni", "Ni", "Ni", "Ni", "As", "As", "As", "As", "As", "As", "Al", "Al", "Al", "Al", "Al", "Al", "As", "As", "As", "As", "As", "As", "Ga", "Ga", "Ga", "Ga", "Ga", "Ga", "As", "As", "As", "As", "As", "As", "Al", "Al", "Al", "Al", "Al", "Al", "As", "As", "As", "As", "As", "As", "Ga", "Ga", "Ga", "Ga", "Ga", "Ga", "As", "As", "As", "As", "As", "As", "Al", "Al", "Al", "Al", "Al", "Al", "As", "As", "As", "As", "As", "As", "Ga", "Ga", "Ga", "Ga", "Ga", "Ga", "As", "As", "As", "As", "As", "As", "Al", "Al", "Al", "Al", "Al", "Al", "As", "As", "As", "As", "As", "As", "Ga", "Ga", "Ga", "Ga", "Ga", "Ga", "As", "As", "As", "As", "As", "As", "As", "Ni", "Ni", "Ni", "Ni", "Ni", "Ni", "Ni", "Ni", "Ni", "Ni", "Si", "Si", "Si", "Si", "Si", "Si", "Si", "Si", "Si", "Si", "Ni", "Ni", "Ni", "Ni", "Ni", "Ni", "Ni", "Ni", "Ni", "Ni", "Si", "Si", "Si", "Si", "Si", "Si", "Si", "Si", "Si", "Si", "Ni", "Ni", "Ni", "Ni", "Ni", "Ni", "Ni", "Ni", "Ni", "Ni", "Si", "Si", "Si", "Si", "Si", "Si", "Si", "Si", "Si", "Si", "Ni", "Ni", "Ni", "Ni", "Ni", "Ni", "Ni", "Ni", "Ni", "Ni", "Si", "Si", "Si", "Si", "Si", "Si", "Si", "Si", "Si", "Si"], "cartesian_positions_angstrom": [[-5.325, 12.88, -15.392], [-2.906, 10.449, -15.328], [-0.561, 8.048, -15.284], [-7.757, 15.294, -15.252], [1.885, 5.57, -15.244], [-0.876, 5.255, -15.223], [-8.086, 12.504, -15.233], [-5.66, 10.096, -15.249], [-3.306, 7.721, -15.195], [1.549, 2.873, -15.162], [-2.479, 3.66, -14.43], [-7.282, 8.579, -14.358], [-9.661, 10.913, -14.304], [-0.058, 1.365, -14.276], [-4.808, 6.083, -14.25], [-6.386, 11.742, -13.796], [-1.724, 6.891, -13.67], [-8.832, 14.064, -13.647], [-4.049, 9.481, -13.622], [0.756, 4.471, -13.535], [-6.48, 6.99, -12.976], [-8.888, 9.256, -12.896], [-1.366, 4.774, -12.884], [-11.509, 11.74, -12.815], [-4.044, 4.274, -12.815], [-8.392, 11.998, -12.757], [-1.791, 2.127, -12.73], [-6.194, 9.733, -12.742], [-3.802, 7.428, -12.707], [1.155, 2.362, -12.652], [2.542, 4.018, -11.575], [-6.375, 12.091, -11.385], [-1.92, 8.013, -11.363], [-5.531, 8.005, -11.19], [-10.02, 12.252, -11.187], [-2.469, 3.947, -11.128], [-6.022, 10.077, -9.988], [2.035, 5.909, -9.956], [-1.964, 6.032, -9.925], [-10.057, 10.107, -9.976], [-2.042, 10.013, -9.927], [1.971, 2.227, -9.876], [-8.034, 10.02, -8.569], [-4.044, 10.076, -8.52], [0.035, 5.933, -8.511], [-0.025, 2.063, -8.487], [-4.01, 6.014, -8.523], [-8.03, 14.1, -8.516], [0.015, 8.01, -7.129], [-8.031, 12.046, -7.138], [-4.032, 8.03, -7.113], [0.022, 0.022, -7.085], [-8.028, 8.047, -7.089], [-0.028, 4.016, -7.024], [-6.032, 12.049, -5.683], [-10.018, 12.048, -5.673], [-2.006, 8.026, -5.695], [-6.024, 8.036, -5.668], [2.018, 4.016, -5.662], [-2.035, 4.012, -5.646], [-6.022, 10.037, -4.256], [-10.037, 10.037, -4.256], [-2.007, 6.022, -4.256], [-6.022, 6.022, -4.256], [2.007, 2.007, -4.256], [-2.007, 2.007, -4.256], [-4.015, 10.037, -2.844], [-8.029, 10.037, -2.844], [0.0, 6.022, -2.844], [-4.015, 6.022, -2.844], [-8.029, 14.051, -2.844], [0.0, 2.007, -2.844], [-8.029, 8.029, -1.422], [-8.029, 12.044, -1.422], [-4.015, 4.015, -1.422], [-4.015, 8.029, -1.422], [0.0, 0.0, -1.422], [0.0, 4.015, -1.422], [-6.022, 12.044, 0.0], [-10.037, 12.044, 0.0], [-2.007, 8.029, 0.0], [-6.022, 8.029, 0.0], [2.007, 4.015, 0.0], [-2.007, 4.015, 0.0], [-6.022, 10.037, 1.411], [-10.037, 10.037, 1.411], [-2.007, 6.022, 1.411], [-6.022, 6.022, 1.411], [2.007, 2.007, 1.411], [-2.007, 2.007, 1.411], [-4.015, 10.037, 2.822], [-8.029, 10.037, 2.822], [0.0, 6.022, 2.822], [-4.015, 6.022, 2.822], [-8.029, 14.051, 2.822], [0.0, 2.007, 2.822], [-8.029, 8.029, 4.245], [-8.029, 12.044, 4.245], [-4.015, 4.015, 4.245], [-4.015, 8.029, 4.245], [0.0, 0.0, 4.245], [0.0, 4.015, 4.245], [-6.016, 12.061, 5.702], [-10.04, 12.029, 5.673], [-1.997, 8.014, 5.655], [-6.021, 8.054, 5.668], [1.993, 4.019, 5.677], [-2.019, 3.994, 5.64], [-5.951, 6.026, 7.037], [-2.018, 5.983, 7.046], [1.961, 1.994, 7.074], [1.938, 6.038, 7.096], [-6.044, 10.047, 7.122], [-10.028, 10.058, 7.146], [-3.937, 9.98, 8.387], [-8.075, 14.03, 8.492], [-0.068, 2.044, 8.466], [-0.093, 6.019, 8.522], [-3.962, 5.976, 8.52], [-8.032, 10.099, 8.648], [-7.798, 7.937, 9.818], [3.813, 4.021, 9.848], [-3.75, 8.007, 9.882], [-0.029, 4.029, 9.968], [-0.09, 8.005, 9.992], [-8.086, 12.145, 10.137], [-5.758, 8.012, 11.19], [-10.277, 12.519, 11.236], [-2.085, 3.5, 11.244], [1.916, 4.002, 11.456], [-1.969, 8.404, 11.683], [-6.718, 13.393, 11.92], [-4.507, 10.989, 12.005], [-3.596, 7.042, 12.874], [1.382, 2.091, 12.831], [-8.415, 11.858, 12.873], [-6.33, 6.501, 12.886], [-3.872, 4.138, 12.941], [-1.8, 1.872, 12.934], [-5.991, 9.403, 12.961], [-11.074, 11.459, 13.068], [-1.289, 4.568, 13.039], [-8.782, 9.029, 13.11], [-1.525, 6.682, 13.727], [-8.642, 13.928, 13.797], [-6.378, 11.505, 13.814], [0.821, 4.196, 13.808], [-3.931, 9.046, 13.872], [0.016, 1.096, 14.377], [-4.672, 5.847, 14.432], [-7.146, 8.26, 14.52], [-9.48, 10.685, 14.549], [-2.368, 3.432, 14.587], [1.658, 2.624, 15.332], [-3.117, 7.418, 15.387], [-5.575, 9.859, 15.399], [-7.97, 12.28, 15.417], [-0.777, 5.031, 15.396], [-2.756, 10.185, 15.424], [1.995, 5.344, 15.427], [-0.448, 7.79, 15.44], [-7.622, 15.047, 15.46], [-5.228, 12.584, 15.532], [-2.869, 5.335, 16.34], [-5.22, 7.748, 16.324], [-7.669, 10.171, 16.377], [-10.079, 12.585, 16.308], [-0.43, 2.926, 16.314], [0.348, 6.141, 17.024], [-2.049, 8.537, 17.049], [-4.425, 10.954, 17.035], [-6.859, 13.398, 17.05], [2.753, 3.725, 17.014], [-1.221, 4.562, 17.884], [-3.614, 6.965, 17.904], [-6.006, 9.381, 17.879], [-8.446, 11.822, 17.906], [1.19, 2.163, 17.868], [-3.966, 4.219, 17.972], [-6.346, 6.626, 17.952], [-8.782, 9.033, 17.982], [-11.205, 11.485, 17.953], [-1.561, 1.813, 17.937], [-1.515, 6.657, 18.86], [-3.913, 9.07, 18.843], [-6.348, 11.476, 18.84], [-8.763, 13.922, 18.84], [0.879, 4.262, 18.834], [-2.32, 3.447, 19.533], [-4.728, 5.849, 19.548], [-7.124, 8.268, 19.522], [-9.574, 10.682, 19.519], [0.078, 1.07, 19.529], [-0.75, 5.015, 20.424], [-3.161, 7.428, 20.427], [-5.55, 9.845, 20.39], [-7.991, 12.26, 20.379], [1.644, 2.651, 20.426], [-0.4, 7.764, 20.506], [-2.816, 10.191, 20.49], [-5.213, 12.6, 20.467], [-7.651, 15.033, 20.481], [1.996, 5.364, 20.488], [-2.843, 5.329, 21.363], [-5.27, 7.742, 21.338], [-7.646, 10.157, 21.302], [-10.089, 12.601, 21.328], [-0.458, 2.912, 21.355], [0.375, 6.116, 22.051], [-2.053, 8.579, 22.044], [-4.454, 10.95, 22.046], [-6.852, 13.385, 21.984], [2.771, 3.743, 22.069]]}}, {"contact_face": "(100)", "contact_strains_percent": [5.4, -1.6], "area_angstrom2": 96.7, "formula": "Al24As54Ga24Ni71Si60", "electron_barrier_eV": 0.79, "hole_barrier_eV": 0.95, "interface_energy_J_per_m2": 1.47, "k_mesh": [4, 4, 1], "largest_force_eV_per_angstrom": 0.074, "relaxation_settled": true, "thickest_mixed_layer_angstrom": 0.0, "contact_atoms": 131, "contact_atoms_over_3.6_angstrom_from_the_semiconductors": 94, "structure_from_the_learned_potential": {"lattice_angstrom": [[4.015, 8.029, 0.0], [-8.029, 8.029, 0.0], [1.632, -2.506, 40.534]], "species": ["Ni", "Ni", "Ni", "Ni", "Ni", "Ni", "Ni", "Ni", "Ni", "Ni", "Si", "Si", "Si", "Si", "Si", "Si", "Si", "Si", "Si", "Si", "Ni", "Ni", "Ni", "Ni", "Ni", "Ni", "Ni", "Ni", "Ni", "Ni", "Ni", "As", "As", "As", "As", "As", "As", "Al", "Al", "Al", "Al", "Al", "Al", "As", "As", "As", "As", "As", "As", "Ga", "Ga", "Ga", "Ga", "Ga", "Ga", "As", "As", "As", "As", "As", "As", "Al", "Al", "Al", "Al", "Al", "Al", "As", "As", "As", "As", "As", "As", "Ga", "Ga", "Ga", "Ga", "Ga", "Ga", "As", "As", "As", "As", "As", "As", "Al", "Al", "Al", "Al", "Al", "Al", "As", "As", "As", "As", "As", "As", "Ga", "Ga", "Ga", "Ga", "Ga", "Ga", "As", "As", "As", "As", "As", "As", "Al", "Al", "Al", "Al", "Al", "Al", "As", "As", "As", "As", "As", "As", "Ga", "Ga", "Ga", "Ga", "Ga", "Ga", "As", "As", "As", "As", "As", "As", "Ni", "Ni", "Ni", "Ni", "Ni", "Ni", "Ni", "Ni", "Ni", "Ni", "Si", "Si", "Si", "Si", "Si", "Si", "Si", "Si", "Si", "Si", "Ni", "Ni", "Ni", "Ni", "Ni", "Ni", "Ni", "Ni", "Ni", "Ni", "Si", "Si", "Si", "Si", "Si", "Si", "Si", "Si", "Si", "Si", "Ni", "Ni", "Ni", "Ni", "Ni", "Ni", "Ni", "Ni", "Ni", "Ni", "Si", "Si", "Si", "Si", "Si", "Si", "Si", "Si", "Si", "Si", "Ni", "Ni", "Ni", "Ni", "Ni", "Ni", "Ni", "Ni", "Ni", "Ni", "Si", "Si", "Si", "Si", "Si", "Si", "Si", "Si", "Si", "Si", "Ni", "Ni", "Ni", "Ni", "Ni", "Ni", "Ni", "Ni", "Ni", "Ni", "Si", "Si", "Si", "Si", "Si", "Si", "Si", "Si", "Si", "Si"], "cartesian_positions_angstrom": [[-3.579, 8.258, -15.227], [-4.341, 11.541, -15.17], [2.095, 9.917, -15.152], [-2.763, 5.052, -15.157], [2.84, 6.698, -15.149], [-1.768, 10.519, -15.126], [-0.194, 4.14, -15.112], [-0.992, 7.403, -15.106], [-2.581, 13.845, -15.091], [-7.387, 8.949, -15.009], [-5.237, 9.566, -14.256], [1.937, 4.731, -14.261], [0.34, 11.111, -14.211], [-4.385, 6.344, -14.185], [1.2, 8.004, -14.142], [-2.672, 12.1, -13.582], [-2.193, 8.721, -13.523], [-1.23, 5.613, -13.516], [-0.407, 2.381, -13.453], [-3.763, 14.877, -13.367], [-4.29, 8.102, -12.712], [-3.936, 10.578, -12.665], [-3.429, 4.799, -12.682], [-1.264, 10.565, -12.659], [1.476, 9.897, -12.648], [2.161, 6.344, -12.632], [0.427, 4.315, -12.634], [-0.39, 7.631, -12.629], [-5.862, 5.917, -12.582], [-6.452, 9.98, -12.374], [-0.444, 0.489, -12.114], [-5.474, 12.034, -11.571], [-1.62, 3.992, -11.399], [-6.26, 7.936, -11.365], [-2.354, 7.908, -11.214], [1.422, 8.025, -11.162], [-1.09, 12.245, -11.13], [-1.951, 10.045, -10.059], [1.986, 5.885, -10.009], [-6.024, 10.112, -9.94], [-2.004, 2.05, -9.911], [-2.06, 5.881, -9.87], [-2.029, 14.081, -9.808], [-3.972, 10.087, -8.593], [0.003, 5.971, -8.54], [-4.079, 14.041, -8.53], [-0.011, 10.06, -8.518], [0.012, 2.004, -8.518], [-4.025, 6.058, -8.432], [0.042, 8.02, -7.132], [-4.047, 12.038, -7.102], [-3.994, 16.055, -7.092], [-3.962, 8.102, -7.09], [-0.023, 4.007, -7.073], [-0.047, 12.044, -7.06], [-2.051, 12.042, -5.66], [-5.992, 8.037, -5.683], [1.992, 4.009, -5.666], [2.026, 8.028, -5.677], [-2.032, 4.012, -5.664], [-1.961, 8.036, -5.679], [-2.007, 10.037, -4.256], [-6.022, 6.022, -4.256], [-6.022, 10.037, -4.256], [2.007, 6.022, -4.256], [2.007, 10.037, -4.256], [-2.007, 6.022, -4.256], [0.0, 10.037, -2.844], [-4.015, 6.022, -2.844], [-4.015, 10.037, -2.844], [-4.015, 14.051, -2.844], [0.0, 2.007, -2.844], [0.0, 6.022, -2.844], [0.0, 12.044, -1.422], [-4.015, 8.029, -1.422], [-4.015, 12.044, -1.422], [0.0, 0.0, -1.422], [0.0, 4.015, -1.422], [0.0, 8.029, -1.422], [-2.007, 12.044, 0.0], [-6.022, 8.029, 0.0], [2.007, 4.015, 0.0], [2.007, 8.029, 0.0], [-2.007, 4.015, 0.0], [-2.007, 8.029, 0.0], [-2.007, 10.037, 1.411], [-6.022, 6.022, 1.411], [-6.022, 10.037, 1.411], [2.007, 6.022, 1.411], [2.007, 10.037, 1.411], [-2.007, 6.022, 1.411], [0.0, 10.037, 2.822], [-4.015, 6.022, 2.822], [-4.015, 10.037, 2.822], [-4.015, 14.051, 2.822], [0.0, 2.007, 2.822], [0.0, 6.022, 2.822], [0.0, 12.044, 4.245], [-4.015, 8.029, 4.245], [-4.015, 12.044, 4.245], [0.0, 0.0, 4.245], [0.0, 4.015, 4.245], [0.0, 8.029, 4.245], [-2.008, 12.062, 5.665], [-6.016, 8.035, 5.691], [2.019, 4.015, 5.674], [2.003, 8.02, 5.676], [-2.008, 4.007, 5.686], [-2.014, 8.008, 5.673], [-2.028, 10.04, 7.028], [1.991, 10.02, 7.083], [2.029, 6.015, 7.082], [-2.018, 6.009, 7.104], [-2.01, 14.054, 7.099], [-5.978, 10.053, 7.095], [0.01, 1.969, 8.449], [-0.069, 10.004, 8.472], [0.028, 6.005, 8.5], [-4.031, 6.015, 8.528], [-3.949, 10.088, 8.532], [-4.017, 14.041, 8.551], [-0.074, 3.964, 9.85], [-0.128, 11.985, 9.896], [-4.016, 8.072, 9.907], [0.017, 8.017, 9.91], [-7.914, 8.024, 9.932], [-4.055, 12.072, 10.016], [2.049, 8.489, 11.196], [-2.118, 3.978, 11.295], [-1.962, 7.579, 11.306], [-6.137, 11.661, 11.321], [-5.922, 8.122, 11.41], [-2.007, 12.559, 11.573], [-4.167, 12.06, 12.7], [-1.749, 2.226, 12.75], [-3.371, 8.806, 12.749], [-2.39, 5.742, 12.764], [-0.228, 11.531, 12.762], [-5.248, 6.413, 12.821], [-5.897, 9.906, 12.872], [3.006, 7.314, 12.895], [0.513, 8.14, 12.954], [1.325, 5.066, 13.005], [-2.415, 10.764, 13.498], [-0.789, 4.314, 13.633], [0.06, 1.183, 13.642], [-3.347, 14.022, 13.663], [-1.654, 7.652, 13.748], [-4.924, 8.327, 14.303], [0.685, 10.02, 14.301], [-3.998, 5.199, 14.318], [-5.649, 11.634, 14.401], [1.527, 6.804, 14.464], [-3.504, 12.174, 15.215], [-1.131, 2.574, 15.225], [-1.914, 5.768, 15.247], [-2.757, 9.048, 15.256], [3.695, 7.427, 15.289], [-0.965, 11.29, 15.273], [-5.759, 6.396, 15.316], [-6.543, 9.667, 15.345], [-0.15, 8.108, 15.368], [0.678, 4.846, 15.39], [1.995, 8.693, 16.233], [-2.828, 3.837, 16.191], [-3.611, 7.072, 16.204], [-4.423, 10.275, 16.238], [-5.182, 13.474, 16.239], [-0.409, 6.263, 16.897], [-1.232, 9.505, 16.885], [-2.023, 12.665, 16.881], [-6.809, 7.862, 16.883], [0.379, 3.04, 16.886], [3.09, 7.261, 17.789], [-1.748, 2.449, 17.778], [-2.542, 5.646, 17.772], [-3.349, 8.855, 17.785], [-4.144, 12.067, 17.793], [0.46, 8.218, 17.858], [-0.325, 11.42, 17.844], [-5.138, 6.583, 17.839], [-5.951, 9.812, 17.858], [1.284, 4.983, 17.866], [-0.054, 1.175, 18.749], [-0.852, 4.383, 18.751], [-1.663, 7.591, 18.75], [-2.458, 10.805, 18.753], [-3.257, 14.014, 18.745], [1.553, 6.795, 19.405], [0.748, 10.011, 19.418], [-4.061, 5.184, 19.411], [-4.874, 8.39, 19.411], [-5.669, 11.607, 19.423], [3.691, 7.398, 20.307], [-1.131, 2.58, 20.312], [-1.932, 5.79, 20.309], [-2.739, 9.011, 20.309], [-3.534, 12.219, 20.319], [-0.134, 8.062, 20.376], [-0.938, 11.28, 20.384], [-5.749, 6.448, 20.374], [-6.556, 9.664, 20.381], [0.672, 4.851, 20.384], [2.002, 8.664, 21.275], [-2.822, 3.846, 21.28], [-3.62, 7.064, 21.274], [-4.427, 10.28, 21.284], [-5.226, 13.486, 21.274], [-0.413, 6.263, 21.94], [-1.216, 9.473, 21.943], [-2.016, 12.692, 21.956], [-6.829, 7.859, 21.94], [0.395, 3.041, 21.944], [3.093, 7.246, 22.834], [-1.747, 2.427, 22.844], [-2.549, 5.643, 22.828], [-3.35, 8.86, 22.833], [-4.155, 12.086, 22.852], [0.475, 8.206, 22.901], [-0.332, 11.41, 22.916], [-5.143, 6.606, 22.909], [-5.945, 9.797, 22.914], [1.279, 4.993, 22.908], [-0.053, 1.163, 23.792], [-0.854, 4.358, 23.791], [-1.67, 7.591, 23.785], [-2.466, 10.817, 23.8], [-3.241, 14.019, 23.836], [1.581, 6.788, 24.453], [0.729, 9.998, 24.486], [-4.082, 5.21, 24.479], [-4.864, 8.389, 24.498], [-5.708, 11.625, 24.475]]}, "structure_relaxed_in_r2scan": {"lattice_angstrom": [[4.015, 8.029, 0.0], [-8.029, 8.029, 0.0], [1.651, -2.506, 40.547]], "species": ["Ni", "Ni", "Ni", "Ni", "Ni", "Ni", "Ni", "Ni", "Ni", "Ni", "Si", "Si", "Si", "Si", "Si", "Si", "Si", "Si", "Si", "Si", "Ni", "Ni", "Ni", "Ni", "Ni", "Ni", "Ni", "Ni", "Ni", "Ni", "Ni", "As", "As", "As", "As", "As", "As", "Al", "Al", "Al", "Al", "Al", "Al", "As", "As", "As", "As", "As", "As", "Ga", "Ga", "Ga", "Ga", "Ga", "Ga", "As", "As", "As", "As", "As", "As", "Al", "Al", "Al", "Al", "Al", "Al", "As", "As", "As", "As", "As", "As", "Ga", "Ga", "Ga", "Ga", "Ga", "Ga", "As", "As", "As", "As", "As", "As", "Al", "Al", "Al", "Al", "Al", "Al", "As", "As", "As", "As", "As", "As", "Ga", "Ga", "Ga", "Ga", "Ga", "Ga", "As", "As", "As", "As", "As", "As", "Al", "Al", "Al", "Al", "Al", "Al", "As", "As", "As", "As", "As", "As", "Ga", "Ga", "Ga", "Ga", "Ga", "Ga", "As", "As", "As", "As", "As", "As", "Ni", "Ni", "Ni", "Ni", "Ni", "Ni", "Ni", "Ni", "Ni", "Ni", "Si", "Si", "Si", "Si", "Si", "Si", "Si", "Si", "Si", "Si", "Ni", "Ni", "Ni", "Ni", "Ni", "Ni", "Ni", "Ni", "Ni", "Ni", "Si", "Si", "Si", "Si", "Si", "Si", "Si", "Si", "Si", "Si", "Ni", "Ni", "Ni", "Ni", "Ni", "Ni", "Ni", "Ni", "Ni", "Ni", "Si", "Si", "Si", "Si", "Si", "Si", "Si", "Si", "Si", "Si", "Ni", "Ni", "Ni", "Ni", "Ni", "Ni", "Ni", "Ni", "Ni", "Ni", "Si", "Si", "Si", "Si", "Si", "Si", "Si", "Si", "Si", "Si", "Ni", "Ni", "Ni", "Ni", "Ni", "Ni", "Ni", "Ni", "Ni", "Ni", "Si", "Si", "Si", "Si", "Si", "Si", "Si", "Si", "Si", "Si"], "cartesian_positions_angstrom": [[-3.571, 8.248, -15.228], [-4.35, 11.548, -15.195], [2.096, 9.883, -15.147], [-2.757, 5.054, -15.156], [2.834, 6.707, -15.144], [-1.78, 10.522, -15.147], [-0.204, 4.126, -15.126], [-1.002, 7.393, -15.106], [-2.596, 13.845, -15.096], [-7.395, 8.951, -15.032], [-5.238, 9.549, -14.251], [1.934, 4.729, -14.279], [0.345, 11.097, -14.237], [-4.389, 6.328, -14.194], [1.187, 7.985, -14.111], [-2.705, 12.085, -13.587], [-2.192, 8.752, -13.525], [-1.211, 5.597, -13.5], [-0.403, 2.352, -13.452], [-3.764, 14.843, -13.345], [-4.258, 8.067, -12.725], [-3.96, 10.566, -12.693], [-3.418, 4.744, -12.701], [-1.246, 10.58, -12.686], [1.498, 9.914, -12.643], [2.167, 6.317, -12.614], [0.439, 4.276, -12.666], [-0.43, 7.615, -12.626], [-5.862, 5.885, -12.588], [-6.477, 9.948, -12.389], [-0.442, 0.449, -12.121], [-5.477, 12.033, -11.572], [-1.589, 4.049, -11.382], [-6.208, 7.939, -11.372], [-2.377, 7.91, -11.212], [1.4, 8.031, -11.185], [-1.073, 12.242, -11.127], [-1.967, 10.059, -10.09], [2.005, 5.891, -10.02], [-6.051, 10.132, -9.964], [-2.019, 2.056, -9.947], [-2.03, 5.914, -9.85], [-2.009, 14.095, -9.816], [-3.985, 10.09, -8.606], [0.032, 5.986, -8.52], [-4.064, 14.044, -8.527], [-0.019, 10.063, -8.532], [-0.006, 2.003, -8.533], [-4.015, 6.052, -8.421], [0.049, 8.036, -7.122], [-4.046, 12.035, -7.106], [-3.992, 16.057, -7.096], [-3.961, 8.109, -7.094], [-0.025, 4.0, -7.077], [-0.043, 12.033, -7.058], [-2.05, 12.042, -5.659], [-5.99, 8.039, -5.682], [1.991, 4.01, -5.666], [2.033, 8.03, -5.671], [-2.03, 4.013, -5.66], [-1.96, 8.038, -5.676], [-2.007, 10.037, -4.256], [-6.022, 6.022, -4.256], [-6.022, 10.037, -4.256], [2.007, 6.022, -4.256], [2.007, 10.037, -4.256], [-2.007, 6.022, -4.256], [0.0, 10.037, -2.844], [-4.015, 6.022, -2.844], [-4.015, 10.037, -2.844], [-4.015, 14.051, -2.844], [0.0, 2.007, -2.844], [0.0, 6.022, -2.844], [0.0, 12.044, -1.422], [-4.015, 8.029, -1.422], [-4.015, 12.044, -1.422], [0.0, 0.0, -1.422], [0.0, 4.015, -1.422], [0.0, 8.029, -1.422], [-2.007, 12.044, 0.0], [-6.022, 8.029, 0.0], [2.007, 4.015, 0.0], [2.007, 8.029, 0.0], [-2.007, 4.015, 0.0], [-2.007, 8.029, 0.0], [-2.007, 10.037, 1.411], [-6.022, 6.022, 1.411], [-6.022, 10.037, 1.411], [2.007, 6.022, 1.411], [2.007, 10.037, 1.411], [-2.007, 6.022, 1.411], [0.0, 10.037, 2.822], [-4.015, 6.022, 2.822], [-4.015, 10.037, 2.822], [-4.015, 14.051, 2.822], [0.0, 2.007, 2.822], [0.0, 6.022, 2.822], [0.0, 12.044, 4.245], [-4.015, 8.029, 4.245], [-4.015, 12.044, 4.245], [0.0, 0.0, 4.245], [0.0, 4.015, 4.245], [0.0, 8.029, 4.245], [-2.01, 12.061, 5.66], [-6.018, 8.03, 5.685], [2.015, 4.008, 5.668], [2.004, 8.017, 5.665], [-2.006, 4.012, 5.676], [-2.015, 8.009, 5.666], [-2.033, 10.041, 7.027], [2.003, 10.019, 7.071], [2.034, 6.01, 7.072], [-2.017, 6.011, 7.099], [-2.003, 14.048, 7.105], [-5.986, 10.042, 7.096], [0.008, 1.95, 8.461], [-0.057, 10.009, 8.448], [0.033, 6.009, 8.484], [-4.019, 6.007, 8.529], [-3.959, 10.086, 8.529], [-4.02, 14.021, 8.538], [-0.063, 3.965, 9.846], [-0.112, 11.971, 9.906], [-3.986, 8.068, 9.919], [0.029, 8.026, 9.881], [-7.917, 7.99, 9.953], [-4.079, 12.058, 10.028], [2.029, 8.51, 11.208], [-2.085, 3.981, 11.297], [-1.933, 7.613, 11.3], [-6.149, 11.666, 11.351], [-5.915, 8.083, 11.392], [-1.989, 12.528, 11.518], [-4.14, 12.078, 12.697], [-1.734, 2.231, 12.748], [-3.349, 8.818, 12.755], [-2.377, 5.747, 12.76], [-0.252, 11.552, 12.784], [-5.26, 6.39, 12.812], [-5.904, 9.857, 12.86], [3.017, 7.304, 12.884], [0.479, 8.141, 12.945], [1.353, 5.11, 13.008], [-2.418, 10.77, 13.483], [-0.759, 4.331, 13.587], [0.06, 1.185, 13.632], [-3.342, 14.024, 13.649], [-1.667, 7.635, 13.755], [-4.888, 8.308, 14.293], [0.691, 10.025, 14.276], [-3.978, 5.207, 14.301], [-5.645, 11.628, 14.349], [1.514, 6.832, 14.456], [-3.497, 12.176, 15.205], [-1.12, 2.582, 15.217], [-1.891, 5.754, 15.252], [-2.735, 9.052, 15.264], [3.697, 7.416, 15.28], [-0.962, 11.277, 15.276], [-5.762, 6.386, 15.312], [-6.525, 9.658, 15.325], [-0.154, 8.127, 15.363], [0.687, 4.842, 15.379], [2.021, 8.705, 16.216], [-2.818, 3.835, 16.176], [-3.594, 7.066, 16.183], [-4.405, 10.273, 16.218], [-5.167, 13.47, 16.218], [-0.386, 6.26, 16.899], [-1.218, 9.511, 16.904], [-2.014, 12.665, 16.881], [-6.793, 7.858, 16.876], [0.401, 3.034, 16.876], [3.09, 7.26, 17.783], [-1.747, 2.453, 17.77], [-2.534, 5.648, 17.764], [-3.344, 8.854, 17.785], [-4.145, 12.065, 17.781], [0.487, 8.214, 17.84], [-0.309, 11.435, 17.835], [-5.117, 6.576, 17.825], [-5.928, 9.804, 17.832], [1.307, 4.973, 17.845], [-0.052, 1.17, 18.73], [-0.848, 4.377, 18.742], [-1.657, 7.59, 18.743], [-2.461, 10.804, 18.751], [-3.261, 14.008, 18.735], [1.557, 6.788, 19.41], [0.749, 10.014, 19.419], [-4.051, 5.184, 19.42], [-4.876, 8.386, 19.412], [-5.661, 11.6, 19.428], [3.708, 7.398, 20.308], [-1.11, 2.573, 20.319], [-1.91, 5.782, 20.318], [-2.723, 8.999, 20.322], [-3.516, 12.212, 20.331], [-0.133, 8.065, 20.368], [-0.94, 11.286, 20.38], [-5.751, 6.445, 20.364], [-6.561, 9.663, 20.378], [0.676, 4.845, 20.373], [2.017, 8.664, 21.265], [-2.8, 3.841, 21.279], [-3.6, 7.058, 21.272], [-4.416, 10.275, 21.274], [-5.209, 13.486, 21.264], [-0.391, 6.266, 21.946], [-1.199, 9.476, 21.948], [-1.998, 12.688, 21.966], [-6.812, 7.854, 21.945], [0.413, 3.043, 21.956], [3.091, 7.246, 22.849], [-1.74, 2.421, 22.861], [-2.544, 5.64, 22.852], [-3.353, 8.866, 22.841], [-4.154, 12.083, 22.872], [0.495, 8.209, 22.901], [-0.31, 11.41, 22.928], [-5.119, 6.602, 22.91], [-5.929, 9.794, 22.928], [1.299, 4.997, 22.916], [-0.05, 1.153, 23.796], [-0.84, 4.356, 23.787], [-1.664, 7.59, 23.779], [-2.457, 10.815, 23.797], [-3.23, 14.017, 23.824], [1.583, 6.783, 24.47], [0.739, 9.994, 24.504], [-4.068, 5.21, 24.499], [-4.853, 8.379, 24.517], [-5.71, 11.622, 24.486]]}}, {"contact_face": "(100)", "contact_strains_percent": [3.2, -2.3], "area_angstrom2": 112.8, "formula": "Al29As63Ga28Ni73Si60", "electron_barrier_eV": 0.76, "hole_barrier_eV": 0.98, "interface_energy_J_per_m2": 1.45, "k_mesh": [4, 2, 1], "largest_force_eV_per_angstrom": 0.07, "relaxation_settled": true, "thickest_mixed_layer_angstrom": 0.5, "contact_atoms": 133, "contact_atoms_over_3.6_angstrom_from_the_semiconductors": 89, "structure_from_the_learned_potential": {"lattice_angstrom": [[4.015, 8.029, 0.0], [-12.044, 4.015, 0.0], [0.384, 0.363, 38.302]], "species": ["Ni", "Ni", "Ni", "Ni", "Ni", "Ni", "Ni", "Ni", "Ni", "Ni", "Ni", "Ni", "Si", "Si", "Si", "Si", "Si", "Si", "Si", "Si", "Si", "Si", "Si", "Si", "Ni", "Ni", "Ni", "Ni", "Ni", "Ni", "Ni", "Ni", "Ni", "Ni", "Ni", "Ni", "Al", "As", "Ni", "As", "As", "As", "As", "As", "As", "Al", "Al", "Al", "Al", "Al", "Al", "Al", "As", "As", "As", "As", "As", "As", "As", "Ga", "Ga", "Ga", "Ga", "Ga", "Ga", "Ga", "As", "As", "As", "As", "As", "As", "As", "Al", "Al", "Al", "Al", "Al", "Al", "Al", "As", "As", "As", "As", "As", "As", "As", "Ga", "Ga", "Ga", "Ga", "Ga", "Ga", "Ga", "As", "As", "As", "As", "As", "As", "As", "Al", "Al", "Al", "Al", "Al", "Al", "Al", "As", "As", "As", "As", "As", "As", "As", "Ga", "Ga", "Ga", "Ga", "Ga", "Ga", "Ga", "As", "As", "As", "As", "As", "As", "As", "Al", "Al", "Al", "Al", "Al", "Al", "Al", "As", "As", "As", "As", "As", "As", "As", "Ga", "Ga", "Ga", "Ga", "Ga", "Ga", "Ga", "As", "As", "As", "As", "As", "As", "As", "Ni", "Ni", "Ni", "Ni", "Ni", "Ni", "Ni", "Ni", "Ni", "Ni", "Ni", "Ni", "Si", "Si", "Si", "Si", "Si", "Si", "Si", "Si", "Si", "Si", "Si", "Si", "Ni", "Ni", "Ni", "Ni", "Ni", "Ni", "Ni", "Ni", "Ni", "Ni", "Ni", "Ni", "Si", "Si", "Si", "Si", "Si", "Si", "Si", "Si", "Si", "Si", "Si", "Si", "Ni", "Ni", "Ni", "Ni", "Ni", "Ni", "Ni", "Ni", "Ni", "Ni", "Ni", "Ni", "Si", "Si", "Si", "Si", "Si", "Si", "Si", "Si", "Si", "Si", "Si", "Si", "Ni", "Ni", "Ni", "Ni", "Ni", "Ni", "Ni", "Ni", "Ni", "Ni", "Ni", "Ni", "Si", "Si", "Si", "Si", "Si", "Si", "Si", "Si", "Si", "Si", "Si", "Si"], "cartesian_positions_angstrom": [[0.536, 4.682, -15.488], [-10.836, 5.368, -15.496], [-6.224, 10.011, -15.49], [-0.176, 8.082, -15.469], [-5.551, 6.627, -15.461], [-4.851, 3.349, -15.394], [-2.573, 9.189, -15.406], [3.497, 7.216, -15.41], [-1.866, 5.806, -15.352], [-7.217, 4.425, -15.354], [-7.854, 7.86, -15.347], [-1.186, 2.488, -15.327], [1.338, 6.659, -14.567], [-9.363, 3.875, -14.527], [-4.716, 8.598, -14.517], [-9.952, 7.293, -14.492], [-3.999, 5.296, -14.402], [-3.345, 1.925, -14.394], [-1.72, 7.662, -13.9], [-7.68, 9.695, -13.786], [-0.959, 4.355, -13.757], [-7.077, 6.19, -13.765], [-0.203, 0.945, -13.768], [-6.353, 2.866, -13.715], [1.224, 4.887, -13.096], [-10.107, 5.526, -13.044], [-4.926, 6.866, -13.014], [2.827, 7.072, -12.994], [-5.554, 10.099, -12.956], [0.379, 8.06, -12.953], [-4.215, 3.511, -12.893], [-3.232, 8.948, -12.885], [-7.924, 4.23, -12.842], [-2.468, 5.84, -12.822], [-8.415, 7.762, -12.833], [-1.812, 2.33, -12.804], [0.263, 3.034, -11.987], [-6.326, 8.099, -11.606], [0.056, 0.777, -11.51], [-1.551, 8.035, -11.445], [-6.007, 4.054, -11.428], [-9.74, 3.956, -11.324], [-2.586, 4.0, -11.301], [1.867, 8.007, -11.15], [-9.852, 8.214, -11.062], [-5.991, 6.128, -10.071], [-6.014, 2.049, -10.019], [-2.018, 6.065, -10.011], [-6.022, 9.951, -9.985], [-10.061, 6.003, -9.933], [-1.96, 2.05, -9.904], [2.003, 6.126, -9.631], [-4.0, 9.984, -8.592], [-4.02, 6.081, -8.591], [-7.991, 6.027, -8.591], [-4.028, 2.008, -8.546], [0.016, 2.003, -8.463], [-0.094, 5.99, -8.461], [-7.947, 10.075, -8.447], [-8.003, 4.008, -7.168], [-4.032, 4.034, -7.15], [-4.011, 8.034, -7.098], [-8.008, 8.0, -7.105], [-0.038, 8.056, -7.088], [-0.018, 4.013, -7.022], [-12.015, 4.024, -7.016], [-9.981, 4.021, -5.67], [2.026, 4.013, -5.67], [-6.022, 4.016, -5.7], [-6.014, 8.023, -5.671], [1.99, 8.026, -5.672], [-2.049, 4.014, -5.669], [-2.022, 8.033, -5.659], [-6.022, 10.037, -4.256], [-10.037, 6.022, -4.256], [-6.022, 2.007, -4.256], [-6.022, 6.022, -4.256], [2.007, 6.022, -4.256], [-2.007, 2.007, -4.256], [-2.007, 6.022, -4.256], [-4.015, 10.037, -2.844], [-8.029, 6.022, -2.844], [-4.015, 2.007, -2.844], [-4.015, 6.022, -2.844], [-8.029, 10.037, -2.844], [0.0, 2.007, -2.844], [0.0, 6.022, -2.844], [-8.029, 4.015, -1.422], [-8.029, 8.029, -1.422], [-4.015, 4.015, -1.422], [-4.015, 8.029, -1.422], [0.0, 0.0, -1.422], [0.0, 4.015, -1.422], [0.0, 8.029, -1.422], [-10.037, 4.015, 0.0], [2.007, 4.015, 0.0], [-6.022, 4.015, 0.0], [-6.022, 8.029, 0.0], [2.007, 8.029, 0.0], [-2.007, 4.015, 0.0], [-2.007, 8.029, 0.0], [-6.022, 10.037, 1.411], [-10.037, 6.022, 1.411], [-6.022, 2.007, 1.411], [-6.022, 6.022, 1.411], [2.007, 6.022, 1.411], [-2.007, 2.007, 1.411], [-2.007, 6.022, 1.411], [-4.015, 10.037, 2.822], [-8.029, 6.022, 2.822], [-4.015, 2.007, 2.822], [-4.015, 6.022, 2.822], [-8.029, 10.037, 2.822], [0.0, 2.007, 2.822], [0.0, 6.022, 2.822], [-8.029, 4.015, 4.245], [-8.029, 8.029, 4.245], [-4.015, 4.015, 4.245], [-4.015, 8.029, 4.245], [0.0, 0.0, 4.245], [0.0, 4.015, 4.245], [0.0, 8.029, 4.245], [-10.042, 4.027, 5.688], [2.0, 4.008, 5.669], [-6.01, 3.997, 5.664], [-6.028, 8.012, 5.663], [2.001, 8.04, 5.682], [-1.998, 4.04, 5.691], [-1.998, 8.002, 5.698], [-6.055, 10.021, 7.048], [-6.0, 6.0, 7.055], [1.935, 6.015, 7.061], [-1.987, 2.032, 7.082], [-5.971, 1.997, 7.069], [-10.052, 6.04, 7.103], [-1.974, 6.017, 7.16], [-4.012, 9.981, 8.394], [-8.106, 10.006, 8.444], [-7.995, 5.999, 8.475], [-0.014, 2.066, 8.535], [-4.038, 5.958, 8.536], [-3.968, 2.026, 8.529], [0.038, 6.043, 8.629], [-8.128, 3.941, 9.794], [3.929, 8.003, 9.812], [-3.941, 7.996, 9.847], [-7.959, 8.021, 9.871], [-4.128, 3.978, 10.01], [0.072, 8.109, 10.006], [-0.067, 4.034, 10.088], [-5.95, 8.456, 11.196], [-10.135, 3.984, 11.239], [-6.246, 3.491, 11.285], [-9.929, 7.606, 11.299], [-1.98, 7.926, 11.39], [-1.778, 0.706, 11.537], [-2.153, 4.3, 11.561], [0.174, 8.24, 12.606], [0.833, 4.981, 12.693], [-5.792, 10.264, 12.721], [-10.328, 5.754, 12.725], [-4.432, 3.832, 12.723], [-0.96, 2.659, 12.715], [-8.104, 11.603, 12.738], [-5.171, 7.086, 12.853], [-1.52, 6.163, 12.823], [-2.045, 9.712, 12.848], [-7.51, 8.136, 12.936], [-6.785, 4.933, 12.997], [1.806, 6.901, 13.46], [-4.118, 9.012, 13.586], [-3.075, 2.227, 13.581], [-8.88, 4.239, 13.624], [-3.604, 5.73, 13.638], [-9.655, 7.687, 13.726], [0.117, 1.302, 14.284], [-7.335, 10.007, 14.288], [-0.659, 4.56, 14.306], [-1.274, 7.972, 14.332], [-6.64, 6.686, 14.453], [-5.907, 3.382, 14.422], [0.871, 8.471, 15.168], [-5.15, 10.521, 15.196], [-3.783, 3.885, 15.212], [-9.837, 5.838, 15.216], [1.491, 5.204, 15.222], [-4.475, 7.251, 15.259], [-1.491, 2.626, 15.26], [3.209, 7.399, 15.255], [-2.735, 9.431, 15.328], [-2.132, 6.036, 15.336], [-8.167, 8.112, 15.357], [-7.462, 4.734, 15.392], [-5.307, 5.281, 16.217], [-6.034, 8.626, 16.193], [0.644, 3.24, 16.151], [-10.717, 3.902, 16.147], [-0.021, 6.596, 16.187], [-4.61, 1.908, 16.18], [-7.702, 2.911, 16.895], [-8.371, 6.272, 16.908], [-1.698, 0.88, 16.872], [-9.062, 9.636, 16.889], [-2.32, 4.239, 16.889], [-2.988, 7.624, 16.905], [-4.453, 3.702, 17.769], [-5.125, 7.073, 17.776], [-10.495, 5.717, 17.745], [-5.811, 10.409, 17.752], [0.872, 5.036, 17.76], [0.207, 8.378, 17.77], [-6.828, 4.854, 17.867], [-7.517, 8.218, 17.856], [-0.816, 2.821, 17.833], [-8.175, 11.553, 17.835], [-1.482, 6.191, 17.862], [-2.126, 9.557, 17.846], [-3.601, 5.64, 18.725], [-4.266, 9.001, 18.717], [-9.635, 7.659, 18.722], [-8.965, 4.316, 18.718], [1.743, 6.988, 18.727], [-2.932, 2.295, 18.719], [-5.938, 3.307, 19.435], [-6.623, 6.653, 19.427], [0.086, 1.315, 19.43], [-7.298, 10.006, 19.428], [-0.594, 4.637, 19.433], [-1.272, 7.98, 19.443], [-3.81, 3.85, 20.324], [-4.497, 7.171, 20.303], [-9.828, 5.88, 20.301], [-5.173, 10.534, 20.278], [1.538, 5.196, 20.3], [0.854, 8.546, 20.312], [-7.479, 4.706, 20.386], [-8.147, 8.06, 20.39], [-1.457, 2.714, 20.395], [3.23, 7.416, 20.381], [-2.126, 6.034, 20.407], [-2.799, 9.39, 20.385], [-5.361, 5.226, 21.272], [-6.018, 8.584, 21.253], [0.662, 3.256, 21.267], [-10.694, 3.938, 21.237], [0.001, 6.597, 21.273], [-4.697, 1.934, 21.262], [-7.729, 2.906, 21.942], [-8.312, 6.267, 21.973], [-1.681, 0.948, 21.98], [-8.998, 9.627, 21.961], [-2.357, 4.233, 22.024], [-3.032, 7.576, 21.977]]}, "structure_relaxed_in_r2scan": {"lattice_angstrom": [[4.015, 8.029, 0.0], [-12.044, 4.015, 0.0], [0.4, 0.375, 38.279]], "species": ["Ni", "Ni", "Ni", "Ni", "Ni", "Ni", "Ni", "Ni", "Ni", "Ni", "Ni", "Ni", "Si", "Si", "Si", "Si", "Si", "Si", "Si", "Si", "Si", "Si", "Si", "Si", "Ni", "Ni", "Ni", "Ni", "Ni", "Ni", "Ni", "Ni", "Ni", "Ni", "Ni", "Ni", "Al", "As", "Ni", "As", "As", "As", "As", "As", "As", "Al", "Al", "Al", "Al", "Al", "Al", "Al", "As", "As", "As", "As", "As", "As", "As", "Ga", "Ga", "Ga", "Ga", "Ga", "Ga", "Ga", "As", "As", "As", "As", "As", "As", "As", "Al", "Al", "Al", "Al", "Al", "Al", "Al", "As", "As", "As", "As", "As", "As", "As", "Ga", "Ga", "Ga", "Ga", "Ga", "Ga", "Ga", "As", "As", "As", "As", "As", "As", "As", "Al", "Al", "Al", "Al", "Al", "Al", "Al", "As", "As", "As", "As", "As", "As", "As", "Ga", "Ga", "Ga", "Ga", "Ga", "Ga", "Ga", "As", "As", "As", "As", "As", "As", "As", "Al", "Al", "Al", "Al", "Al", "Al", "Al", "As", "As", "As", "As", "As", "As", "As", "Ga", "Ga", "Ga", "Ga", "Ga", "Ga", "Ga", "As", "As", "As", "As", "As", "As", "As", "Ni", "Ni", "Ni", "Ni", "Ni", "Ni", "Ni", "Ni", "Ni", "Ni", "Ni", "Ni", "Si", "Si", "Si", "Si", "Si", "Si", "Si", "Si", "Si", "Si", "Si", "Si", "Ni", "Ni", "Ni", "Ni", "Ni", "Ni", "Ni", "Ni", "Ni", "Ni", "Ni", "Ni", "Si", "Si", "Si", "Si", "Si", "Si", "Si", "Si", "Si", "Si", "Si", "Si", "Ni", "Ni", "Ni", "Ni", "Ni", "Ni", "Ni", "Ni", "Ni", "Ni", "Ni", "Ni", "Si", "Si", "Si", "Si", "Si", "Si", "Si", "Si", "Si", "Si", "Si", "Si", "Ni", "Ni", "Ni", "Ni", "Ni", "Ni", "Ni", "Ni", "Ni", "Ni", "Ni", "Ni", "Si", "Si", "Si", "Si", "Si", "Si", "Si", "Si", "Si", "Si", "Si", "Si"], "cartesian_positions_angstrom": [[0.522, 4.67, -15.477], [-10.851, 5.351, -15.503], [-6.235, 9.996, -15.48], [-0.192, 8.081, -15.455], [-5.561, 6.626, -15.458], [-4.874, 3.319, -15.377], [-2.578, 9.159, -15.389], [3.481, 7.207, -15.418], [-1.87, 5.795, -15.342], [-7.224, 4.415, -15.346], [-7.875, 7.833, -15.349], [-1.193, 2.505, -15.307], [1.326, 6.666, -14.565], [-9.35, 3.864, -14.548], [-4.72, 8.602, -14.513], [-9.959, 7.286, -14.473], [-3.993, 5.279, -14.423], [-3.332, 1.922, -14.378], [-1.718, 7.644, -13.871], [-7.725, 9.676, -13.809], [-0.93, 4.368, -13.722], [-7.076, 6.19, -13.766], [-0.229, 0.931, -13.785], [-6.384, 2.838, -13.698], [1.255, 4.891, -13.092], [-10.126, 5.466, -13.097], [-4.919, 6.849, -13.027], [2.816, 7.07, -13.016], [-5.616, 10.118, -12.955], [0.375, 8.081, -12.941], [-4.251, 3.524, -12.903], [-3.268, 8.92, -12.865], [-7.914, 4.249, -12.839], [-2.466, 5.803, -12.818], [-8.395, 7.764, -12.834], [-1.809, 2.35, -12.759], [0.338, 2.993, -12.039], [-6.288, 8.072, -11.587], [0.052, 0.748, -11.544], [-1.57, 8.05, -11.435], [-6.027, 4.042, -11.403], [-9.708, 4.009, -11.295], [-2.662, 4.01, -11.302], [1.878, 7.964, -11.141], [-9.829, 8.203, -11.046], [-5.98, 6.111, -10.049], [-6.024, 2.038, -10.012], [-2.019, 6.068, -10.032], [-6.02, 9.969, -10.017], [-10.036, 6.011, -9.908], [-1.955, 2.031, -9.948], [2.011, 6.1, -9.618], [-4.011, 9.994, -8.577], [-4.007, 6.081, -8.573], [-7.976, 6.04, -8.554], [-4.014, 2.018, -8.547], [0.009, 2.018, -8.469], [-0.1, 5.989, -8.456], [-7.93, 10.081, -8.437], [-8.002, 4.01, -7.155], [-4.023, 4.036, -7.145], [-4.01, 8.04, -7.098], [-7.994, 8.016, -7.089], [-0.035, 8.055, -7.096], [-0.017, 4.012, -7.025], [-12.015, 4.036, -7.024], [-9.986, 4.025, -5.665], [2.027, 4.017, -5.667], [-6.017, 4.016, -5.692], [-6.004, 8.028, -5.659], [1.991, 8.026, -5.673], [-2.044, 4.014, -5.66], [-2.019, 8.036, -5.658], [-6.022, 10.037, -4.256], [-10.037, 6.022, -4.256], [-6.022, 2.007, -4.256], [-6.022, 6.022, -4.256], [2.007, 6.022, -4.256], [-2.007, 2.007, -4.256], [-2.007, 6.022, -4.256], [-4.015, 10.037, -2.844], [-8.029, 6.022, -2.844], [-4.015, 2.007, -2.844], [-4.015, 6.022, -2.844], [-8.029, 10.037, -2.844], [0.0, 2.007, -2.844], [0.0, 6.022, -2.844], [-8.029, 4.015, -1.422], [-8.029, 8.029, -1.422], [-4.015, 4.015, -1.422], [-4.015, 8.029, -1.422], [0.0, 0.0, -1.422], [0.0, 4.015, -1.422], [0.0, 8.029, -1.422], [-10.037, 4.015, 0.0], [2.007, 4.015, 0.0], [-6.022, 4.015, 0.0], [-6.022, 8.029, 0.0], [2.007, 8.029, 0.0], [-2.007, 4.015, 0.0], [-2.007, 8.029, 0.0], [-6.022, 10.037, 1.411], [-10.037, 6.022, 1.411], [-6.022, 2.007, 1.411], [-6.022, 6.022, 1.411], [2.007, 6.022, 1.411], [-2.007, 2.007, 1.411], [-2.007, 6.022, 1.411], [-4.015, 10.037, 2.822], [-8.029, 6.022, 2.822], [-4.015, 2.007, 2.822], [-4.015, 6.022, 2.822], [-8.029, 10.037, 2.822], [0.0, 2.007, 2.822], [0.0, 6.022, 2.822], [-8.029, 4.015, 4.245], [-8.029, 8.029, 4.245], [-4.015, 4.015, 4.245], [-4.015, 8.029, 4.245], [0.0, 0.0, 4.245], [0.0, 4.015, 4.245], [0.0, 8.029, 4.245], [-10.04, 4.022, 5.675], [2.0, 4.012, 5.658], [-6.015, 3.993, 5.66], [-6.027, 8.012, 5.656], [2.001, 8.044, 5.66], [-2.001, 4.036, 5.683], [-2.004, 8.006, 5.685], [-6.049, 10.019, 7.055], [-5.996, 5.998, 7.06], [1.95, 6.027, 7.05], [-2.001, 2.021, 7.084], [-5.983, 1.992, 7.086], [-10.039, 6.038, 7.095], [-1.985, 6.021, 7.157], [-4.021, 9.977, 8.423], [-8.097, 10.016, 8.44], [-7.993, 6.014, 8.472], [-0.007, 2.046, 8.508], [-4.037, 5.941, 8.539], [-3.98, 2.019, 8.538], [0.042, 6.078, 8.592], [-8.114, 3.962, 9.813], [3.94, 7.998, 9.842], [-3.964, 7.973, 9.88], [-7.996, 8.032, 9.878], [-4.117, 3.967, 10.046], [0.06, 8.106, 10.043], [-0.069, 4.047, 10.002], [-5.992, 8.479, 11.214], [-10.111, 4.005, 11.268], [-6.239, 3.488, 11.308], [-9.987, 7.653, 11.285], [-2.004, 7.904, 11.409], [-1.783, 0.692, 11.502], [-2.056, 4.272, 11.511], [0.183, 8.235, 12.616], [0.835, 5.034, 12.71], [-5.779, 10.281, 12.724], [-10.338, 5.784, 12.731], [-4.414, 3.814, 12.741], [-0.976, 2.615, 12.736], [-8.148, 11.625, 12.768], [-5.147, 7.078, 12.839], [-1.543, 6.139, 12.829], [-2.053, 9.683, 12.86], [-7.54, 8.138, 12.938], [-6.762, 4.97, 12.999], [1.792, 6.912, 13.483], [-4.121, 9.015, 13.58], [-3.084, 2.208, 13.591], [-8.853, 4.269, 13.58], [-3.607, 5.702, 13.642], [-9.676, 7.698, 13.728], [0.132, 1.304, 14.3], [-7.316, 10.018, 14.28], [-0.632, 4.56, 14.313], [-1.257, 7.962, 14.331], [-6.638, 6.714, 14.44], [-5.917, 3.377, 14.392], [0.874, 8.474, 15.184], [-5.152, 10.538, 15.192], [-3.796, 3.866, 15.212], [-9.833, 5.833, 15.224], [1.513, 5.21, 15.247], [-4.473, 7.23, 15.246], [-1.492, 2.63, 15.274], [3.213, 7.382, 15.269], [-2.741, 9.423, 15.328], [-2.127, 6.026, 15.328], [-8.161, 8.126, 15.353], [-7.461, 4.74, 15.378], [-5.317, 5.272, 16.198], [-6.013, 8.631, 16.174], [0.645, 3.242, 16.14], [-10.719, 3.909, 16.148], [-0.021, 6.588, 16.177], [-4.627, 1.896, 16.17], [-7.695, 2.92, 16.892], [-8.367, 6.274, 16.911], [-1.685, 0.891, 16.881], [-9.047, 9.638, 16.917], [-2.329, 4.24, 16.889], [-2.989, 7.612, 16.9], [-4.46, 3.7, 17.749], [-5.132, 7.063, 17.759], [-10.493, 5.722, 17.737], [-5.81, 10.405, 17.735], [0.883, 5.042, 17.756], [0.216, 8.382, 17.759], [-6.822, 4.861, 17.849], [-7.496, 8.216, 17.836], [-0.808, 2.841, 17.829], [-8.162, 11.568, 17.838], [-1.478, 6.184, 17.846], [-2.129, 9.55, 17.832], [-3.603, 5.639, 18.715], [-4.268, 8.993, 18.697], [-9.621, 7.662, 18.708], [-8.958, 4.314, 18.704], [1.753, 6.997, 18.718], [-2.928, 2.298, 18.71], [-5.938, 3.302, 19.427], [-6.616, 6.648, 19.426], [0.081, 1.325, 19.423], [-7.293, 10.006, 19.417], [-0.58, 4.644, 19.435], [-1.258, 7.976, 19.431], [-3.807, 3.85, 20.316], [-4.49, 7.176, 20.294], [-9.826, 5.876, 20.288], [-5.16, 10.533, 20.273], [1.548, 5.204, 20.288], [0.863, 8.552, 20.312], [-7.48, 4.7, 20.382], [-8.147, 8.059, 20.384], [-1.459, 2.723, 20.389], [3.23, 7.415, 20.383], [-2.125, 6.033, 20.397], [-2.8, 9.375, 20.37], [-5.356, 5.225, 21.249], [-6.021, 8.586, 21.225], [0.671, 3.262, 21.254], [-10.691, 3.933, 21.208], [0.006, 6.602, 21.25], [-4.701, 1.931, 21.238], [-7.712, 2.891, 21.932], [-8.323, 6.262, 21.957], [-1.676, 0.966, 21.974], [-9.004, 9.623, 21.951], [-2.364, 4.236, 22.015], [-3.03, 7.569, 21.971]]}}, {"contact_face": "(011)", "contact_strains_percent": [3.8, -6.3], "area_angstrom2": 96.7, "formula": "Al30As53Ga24Ni61Si48", "electron_barrier_eV": 0.9, "hole_barrier_eV": 0.84, "interface_energy_J_per_m2": 1.4, "rough_electron_barriers_at_the_semiconductors_upper_and_lower_faces_from_the_field_in_its_middle_eV": [0.8, 1.01], "k_mesh": [4, 2, 1], "largest_force_eV_per_angstrom": 0.059, "relaxation_settled": true, "thickest_mixed_layer_angstrom": 0.5, "contact_atoms": 109, "contact_atoms_over_3.6_angstrom_from_the_semiconductors": 60, "structure_from_the_learned_potential": {"lattice_angstrom": [[8.029, 0.0, 0.0], [0.0, 12.044, 0.0], [3.131, 2.274, 38.04]], "species": ["Ni", "Ni", "Ni", "Ni", "Ni", "Ni", "Ni", "Ni", "Ni", "Ni", "Ni", "Ni", "Si", "Si", "Si", "Si", "Si", "Si", "Si", "Si", "Si", "Si", "Si", "Si", "Ni", "Ni", "Ni", "Ni", "Ni", "Ni", "Ni", "Ni", "Ni", "Ni", "Ni", "Ni", "As", "As", "As", "Al", "As", "As", "Ni", "Al", "Al", "Al", "Al", "Al", "As", "As", "As", "As", "As", "As", "Ga", "Ga", "Ga", "Ga", "Ga", "Ga", "As", "As", "As", "As", "As", "As", "Al", "Al", "Al", "Al", "Al", "Al", "As", "As", "As", "As", "As", "As", "Ga", "Ga", "Ga", "Ga", "Ga", "Ga", "As", "As", "As", "As", "As", "As", "Al", "Al", "Al", "Al", "Al", "Al", "As", "As", "As", "As", "As", "As", "Ga", "Ga", "Ga", "Ga", "Ga", "Ga", "As", "As", "As", "As", "As", "As", "Al", "Al", "Al", "Al", "Al", "Al", "As", "As", "As", "As", "As", "As", "Ga", "Ga", "Ga", "Ga", "Ga", "Ga", "As", "As", "As", "As", "As", "As", "Al", "Al", "Al", "Al", "Al", "Al", "Ni", "Ni", "Ni", "Ni", "Ni", "Si", "Ni", "Ni", "Ni", "Ni", "Ni", "Si", "Si", "Si", "Si", "Si", "Ni", "Ni", "Si", "Si", "Si", "Si", "Si", "Si", "Ni", "Ni", "Ni", "Ni", "Ni", "Ni", "Ni", "Ni", "Ni", "Ni", "Ni", "Ni", "Si", "Si", "Si", "Si", "Si", "Si", "Si", "Si", "Si", "Si", "Si", "Si", "Ni", "Ni", "Ni", "Ni", "Ni", "Ni", "Ni", "Ni", "Ni", "Ni", "Ni", "Ni", "Si", "Si", "Si", "Si", "Si", "Si", "Si", "Si", "Si", "Si", "Si", "Si"], "cartesian_positions_angstrom": [[6.245, 4.934, -15.432], [0.899, 0.897, -15.384], [7.687, 8.834, -15.313], [2.306, 4.85, -15.35], [5.004, 0.821, -15.301], [3.584, 8.93, -15.262], [0.538, 6.521, -15.033], [7.176, 2.588, -15.066], [5.924, 10.54, -14.974], [3.248, 2.527, -15.032], [4.493, 6.629, -15.017], [1.824, 10.627, -14.943], [4.276, 4.486, -14.248], [1.216, 2.987, -14.212], [6.971, 0.467, -14.166], [1.629, 8.445, -14.117], [3.903, 11.017, -14.112], [6.554, 6.995, -14.091], [6.631, 4.071, -13.366], [7.094, 9.502, -13.209], [1.292, 0.155, -13.21], [4.347, 1.441, -13.186], [1.652, 5.496, -13.201], [4.089, 8.016, -13.082], [1.184, 9.939, -12.414], [2.355, 2.045, -12.44], [3.768, 5.823, -12.486], [6.449, 1.864, -12.424], [7.679, 6.002, -12.392], [5.057, 10.025, -12.345], [4.644, 3.52, -12.253], [7.376, 11.539, -12.173], [0.525, 3.682, -12.187], [3.231, 11.761, -12.064], [2.098, 7.537, -12.047], [6.075, 7.824, -11.972], [2.657, 4.036, -11.179], [0.155, 8.1, -11.127], [5.388, -0.001, -11.132], [3.045, 9.585, -10.857], [6.591, 3.969, -10.911], [1.055, 11.282, -10.473], [4.155, 7.511, -10.543], [1.923, 1.612, -10.112], [6.191, 6.28, -10.062], [5.886, 9.502, -10.022], [2.162, 6.191, -9.988], [5.975, 1.894, -9.714], [7.877, 10.057, -8.576], [0.128, 6.058, -8.55], [3.948, 9.928, -8.538], [4.175, 6.079, -8.512], [3.861, 1.981, -8.53], [0.038, 1.957, -8.481], [0.009, 4.032, -7.133], [0.127, 8.046, -7.124], [3.949, 12.009, -7.124], [3.983, 3.985, -7.124], [7.942, 12.012, -7.058], [4.084, 8.017, -7.035], [5.945, -0.008, -5.661], [6.016, 4.015, -5.709], [6.119, 8.043, -5.672], [1.958, -0.023, -5.672], [1.997, 4.029, -5.68], [2.067, 8.033, -5.644], [6.022, 10.037, -4.256], [6.022, 2.007, -4.256], [6.022, 6.022, -4.256], [2.007, 10.037, -4.256], [2.007, 2.007, -4.256], [2.007, 6.022, -4.256], [0.0, 10.037, -2.844], [0.0, 2.007, -2.844], [0.0, 6.022, -2.844], [4.015, 10.037, -2.844], [4.015, 2.007, -2.844], [4.015, 6.022, -2.844], [0.0, 0.0, -1.422], [8.029, 4.015, -1.422], [8.029, 8.029, -1.422], [4.015, 12.044, -1.422], [4.015, 4.015, -1.422], [4.015, 8.029, -1.422], [6.022, 0.0, 0.0], [6.022, 4.015, 0.0], [6.022, 8.029, 0.0], [2.007, 0.0, 0.0], [2.007, 4.015, 0.0], [2.007, 8.029, 0.0], [6.022, 10.037, 1.411], [6.022, 2.007, 1.411], [6.022, 6.022, 1.411], [2.007, 10.037, 1.411], [2.007, 2.007, 1.411], [2.007, 6.022, 1.411], [0.0, 10.037, 2.822], [0.0, 2.007, 2.822], [0.0, 6.022, 2.822], [4.015, 10.037, 2.822], [4.015, 2.007, 2.822], [4.015, 6.022, 2.822], [0.0, 0.0, 4.245], [8.029, 4.015, 4.245], [8.029, 8.029, 4.245], [4.015, 12.044, 4.245], [4.015, 4.015, 4.245], [4.015, 8.029, 4.245], [6.022, -0.0, 5.676], [6.021, 4.019, 5.675], [6.026, 8.029, 5.686], [2.006, -0.009, 5.671], [2.01, 4.017, 5.675], [2.005, 8.012, 5.68], [2.017, 10.025, 7.067], [2.011, 2.004, 7.061], [6.005, 2.01, 7.071], [6.05, 10.044, 7.084], [6.014, 6.017, 7.09], [1.986, 6.011, 7.102], [8.029, 2.028, 8.47], [4.026, 10.026, 8.486], [4.002, 6.009, 8.514], [4.0, 1.996, 8.499], [0.035, 10.038, 8.514], [8.003, 5.978, 8.537], [0.058, 0.049, 9.882], [4.089, 12.018, 9.902], [4.014, 8.032, 9.913], [7.995, 8.006, 9.915], [3.947, 4.0, 9.936], [7.971, 3.962, 9.985], [6.126, 11.958, 11.294], [2.012, 8.099, 11.337], [1.941, 4.036, 11.385], [6.013, 8.079, 11.378], [5.897, 3.832, 11.391], [2.118, 0.15, 11.387], [5.566, 5.966, 12.58], [1.578, 10.161, 12.618], [1.479, 6.192, 12.813], [6.502, 10.13, 12.918], [5.875, 1.673, 12.94], [2.433, 2.021, 13.027], [1.523, 4.117, 13.702], [3.234, 11.763, 13.719], [6.419, 7.844, 13.839], [2.398, 8.084, 13.883], [5.51, 3.944, 13.928], [7.683, 3.056, 14.256], [3.575, 5.841, 14.182], [7.533, 5.503, 14.263], [4.583, 9.611, 14.353], [0.28, 9.617, 14.398], [4.277, 1.776, 14.634], [5.283, 11.653, 14.84], [3.385, 3.812, 14.923], [0.403, 7.471, 14.93], [2.458, 10.069, 15.036], [5.555, 6.125, 15.102], [6.958, 1.147, 15.245], [1.628, 2.369, 15.349], [2.88, 0.454, 15.916], [2.857, 7.19, 15.899], [-0.064, 11.212, 15.912], [5.842, 8.587, 15.913], [0.736, 4.586, 15.952], [5.649, 3.034, 16.044], [2.754, 5.069, 16.837], [3.799, 9.087, 16.821], [7.893, 9.02, 16.819], [6.677, 5.066, 16.844], [5.043, 0.807, 16.833], [0.949, 0.898, 17.008], [3.606, 2.724, 17.056], [0.863, 6.661, 17.066], [6.013, 10.625, 17.088], [7.629, 2.808, 17.059], [4.808, 6.742, 17.156], [1.921, 10.709, 17.164], [4.013, 11.146, 17.982], [6.892, 7.205, 17.924], [1.61, 3.111, 17.966], [6.996, 0.582, 18.009], [1.832, 8.589, 17.965], [4.677, 4.583, 17.954], [4.2, 8.202, 18.904], [6.98, 4.083, 18.905], [1.491, 0.134, 19.009], [7.237, 9.701, 18.892], [1.938, 5.627, 18.914], [4.6, 1.607, 18.927], [5.235, 10.133, 19.769], [7.95, 6.102, 19.713], [2.607, 2.088, 19.805], [6.687, 1.988, 19.826], [1.292, 10.044, 19.78], [4.028, 6.041, 19.708], [6.166, 7.801, 20.034], [0.876, 3.783, 20.082], [3.482, 11.816, 20.108], [7.559, 11.72, 20.148], [2.233, 7.731, 20.069], [4.982, 3.708, 20.076], [5.555, 0.161, 20.98], [0.2, 8.234, 20.873], [2.966, 4.22, 20.864], [0.614, 1.643, 20.959], [3.264, 9.675, 20.92], [5.979, 5.681, 20.897], [5.665, 9.264, 21.864], [0.31, 5.223, 21.832], [2.998, 1.196, 21.904], [0.692, 10.712, 21.922], [3.376, 6.702, 21.835], [6.054, 2.662, 21.922]]}, "structure_relaxed_in_r2scan": {"lattice_angstrom": [[8.029, 0.0, 0.0], [0.0, 12.044, 0.0], [3.104, 2.286, 38.03]], "species": ["Ni", "Ni", "Ni", "Ni", "Ni", "Ni", "Ni", "Ni", "Ni", "Ni", "Ni", "Ni", "Si", "Si", "Si", "Si", "Si", "Si", "Si", "Si", "Si", "Si", "Si", "Si", "Ni", "Ni", "Ni", "Ni", "Ni", "Ni", "Ni", "Ni", "Ni", "Ni", "Ni", "Ni", "As", "As", "As", "Al", "As", "As", "Ni", "Al", "Al", "Al", "Al", "Al", "As", "As", "As", "As", "As", "As", "Ga", "Ga", "Ga", "Ga", "Ga", "Ga", "As", "As", "As", "As", "As", "As", "Al", "Al", "Al", "Al", "Al", "Al", "As", "As", "As", "As", "As", "As", "Ga", "Ga", "Ga", "Ga", "Ga", "Ga", "As", "As", "As", "As", "As", "As", "Al", "Al", "Al", "Al", "Al", "Al", "As", "As", "As", "As", "As", "As", "Ga", "Ga", "Ga", "Ga", "Ga", "Ga", "As", "As", "As", "As", "As", "As", "Al", "Al", "Al", "Al", "Al", "Al", "As", "As", "As", "As", "As", "As", "Ga", "Ga", "Ga", "Ga", "Ga", "Ga", "As", "As", "As", "As", "As", "As", "Al", "Al", "Al", "Al", "Al", "Al", "Ni", "Ni", "Ni", "Ni", "Ni", "Si", "Ni", "Ni", "Ni", "Ni", "Ni", "Si", "Si", "Si", "Si", "Si", "Ni", "Ni", "Si", "Si", "Si", "Si", "Si", "Si", "Ni", "Ni", "Ni", "Ni", "Ni", "Ni", "Ni", "Ni", "Ni", "Ni", "Ni", "Ni", "Si", "Si", "Si", "Si", "Si", "Si", "Si", "Si", "Si", "Si", "Si", "Si", "Ni", "Ni", "Ni", "Ni", "Ni", "Ni", "Ni", "Ni", "Ni", "Ni", "Ni", "Ni", "Si", "Si", "Si", "Si", "Si", "Si", "Si", "Si", "Si", "Si", "Si", "Si"], "cartesian_positions_angstrom": [[6.306, 4.925, -15.433], [0.944, 0.884, -15.387], [7.715, 8.841, -15.331], [2.343, 4.852, -15.353], [5.033, 0.82, -15.321], [3.63, 8.924, -15.258], [0.556, 6.516, -15.011], [7.211, 2.577, -15.048], [5.932, 10.526, -14.979], [3.262, 2.513, -15.04], [4.53, 6.615, -14.993], [1.851, 10.62, -14.933], [4.333, 4.449, -14.273], [1.25, 2.968, -14.21], [6.997, 0.46, -14.184], [1.658, 8.451, -14.133], [3.929, 11.022, -14.125], [6.588, 7.02, -14.098], [6.659, 4.06, -13.356], [7.111, 9.493, -13.209], [1.294, 0.174, -13.193], [4.388, 1.452, -13.193], [1.65, 5.457, -13.205], [4.075, 8.004, -13.05], [1.209, 9.967, -12.426], [2.397, 2.017, -12.42], [3.755, 5.802, -12.557], [6.486, 1.87, -12.421], [7.671, 5.958, -12.404], [5.075, 10.022, -12.362], [4.683, 3.525, -12.246], [7.379, 11.544, -12.188], [0.567, 3.64, -12.173], [3.241, 11.736, -12.081], [2.061, 7.525, -12.084], [6.101, 7.8, -11.994], [2.702, 4.064, -11.186], [0.166, 8.101, -11.126], [5.398, 0.002, -11.157], [3.064, 9.548, -10.879], [6.657, 3.978, -10.91], [1.03, 11.274, -10.469], [4.142, 7.458, -10.684], [1.86, 1.617, -10.119], [6.146, 6.278, -10.049], [5.835, 9.422, -10.03], [2.162, 6.209, -9.977], [5.924, 1.904, -9.722], [7.827, 10.061, -8.58], [0.115, 6.077, -8.546], [3.92, 9.955, -8.53], [4.161, 6.077, -8.488], [3.814, 2.001, -8.527], [-0.003, 1.972, -8.477], [-0.008, 4.044, -7.124], [0.112, 8.052, -7.116], [3.937, 12.02, -7.134], [3.963, 4.006, -7.114], [7.936, 12.022, -7.054], [4.08, 8.029, -7.038], [5.934, -0.003, -5.662], [6.002, 4.016, -5.701], [6.109, 8.046, -5.667], [1.954, -0.019, -5.673], [1.98, 4.027, -5.669], [2.06, 8.034, -5.644], [6.022, 10.037, -4.256], [6.022, 2.007, -4.256], [6.022, 6.022, -4.256], [2.007, 10.037, -4.256], [2.007, 2.007, -4.256], [2.007, 6.022, -4.256], [0.0, 10.037, -2.844], [0.0, 2.007, -2.844], [0.0, 6.022, -2.844], [4.015, 10.037, -2.844], [4.015, 2.007, -2.844], [4.015, 6.022, -2.844], [0.0, 0.0, -1.422], [8.029, 4.015, -1.422], [8.029, 8.029, -1.422], [4.015, 12.044, -1.422], [4.015, 4.015, -1.422], [4.015, 8.029, -1.422], [6.022, 0.0, 0.0], [6.022, 4.015, 0.0], [6.022, 8.029, 0.0], [2.007, 0.0, 0.0], [2.007, 4.015, 0.0], [2.007, 8.029, 0.0], [6.022, 10.037, 1.411], [6.022, 2.007, 1.411], [6.022, 6.022, 1.411], [2.007, 10.037, 1.411], [2.007, 2.007, 1.411], [2.007, 6.022, 1.411], [0.0, 10.037, 2.822], [0.0, 2.007, 2.822], [0.0, 6.022, 2.822], [4.015, 10.037, 2.822], [4.015, 2.007, 2.822], [4.015, 6.022, 2.822], [0.0, 0.0, 4.245], [8.029, 4.015, 4.245], [8.029, 8.029, 4.245], [4.015, 12.044, 4.245], [4.015, 4.015, 4.245], [4.015, 8.029, 4.245], [6.022, 0.003, 5.668], [6.022, 4.019, 5.668], [6.028, 8.031, 5.677], [2.005, -0.004, 5.665], [2.012, 4.017, 5.667], [2.005, 8.013, 5.672], [2.018, 10.026, 7.071], [2.016, 2.008, 7.072], [6.013, 2.012, 7.081], [6.053, 10.046, 7.09], [6.019, 6.021, 7.094], [1.995, 6.011, 7.105], [8.036, 2.037, 8.482], [4.029, 10.024, 8.484], [4.011, 6.02, 8.514], [4.01, 1.989, 8.504], [0.04, 10.045, 8.517], [8.013, 5.987, 8.537], [0.079, 0.054, 9.901], [4.102, 12.007, 9.918], [4.018, 8.038, 9.932], [7.993, 8.015, 9.926], [3.965, 4.001, 9.926], [7.974, 3.978, 10.0], [6.145, 11.97, 11.3], [2.01, 8.103, 11.339], [1.965, 4.017, 11.364], [6.014, 8.092, 11.382], [5.901, 3.867, 11.39], [2.138, 0.148, 11.398], [5.494, 6.0, 12.596], [1.595, 10.167, 12.649], [1.478, 6.182, 12.791], [6.512, 10.135, 12.922], [5.841, 1.714, 12.912], [2.512, 2.04, 13.004], [1.502, 4.108, 13.679], [3.252, 11.777, 13.744], [6.428, 7.85, 13.857], [2.38, 8.066, 13.89], [5.487, 3.966, 13.959], [7.664, 3.085, 14.245], [3.561, 5.843, 14.17], [7.522, 5.5, 14.248], [4.617, 9.636, 14.384], [0.282, 9.611, 14.424], [4.289, 1.782, 14.634], [5.311, 11.674, 14.85], [3.349, 3.817, 14.941], [0.409, 7.462, 14.928], [2.487, 10.067, 15.042], [5.548, 6.129, 15.095], [6.979, 1.172, 15.209], [1.605, 2.326, 15.291], [2.903, 0.44, 15.919], [2.849, 7.184, 15.902], [-0.064, 11.235, 15.893], [5.832, 8.578, 15.927], [0.754, 4.606, 15.924], [5.628, 3.034, 16.049], [2.74, 5.089, 16.864], [3.797, 9.078, 16.824], [7.887, 9.004, 16.826], [6.672, 5.061, 16.831], [5.086, 0.823, 16.837], [1.004, 0.912, 17.021], [3.555, 2.693, 17.044], [0.839, 6.672, 17.077], [6.04, 10.627, 17.096], [7.628, 2.803, 17.027], [4.798, 6.731, 17.164], [1.932, 10.702, 17.181], [4.042, 11.148, 17.98], [6.866, 7.212, 17.945], [1.595, 3.151, 17.961], [7.042, 0.583, 17.983], [1.84, 8.575, 17.963], [4.668, 4.549, 17.936], [4.204, 8.212, 18.912], [6.977, 4.083, 18.896], [1.476, 0.138, 19.021], [7.225, 9.674, 18.9], [1.925, 5.617, 18.923], [4.578, 1.594, 18.915], [5.242, 10.132, 19.782], [7.949, 6.101, 19.696], [2.595, 2.074, 19.783], [6.654, 1.982, 19.797], [1.282, 10.047, 19.762], [4.026, 6.039, 19.679], [6.157, 7.787, 20.075], [0.865, 3.775, 20.098], [3.473, 11.792, 20.121], [7.535, 11.723, 20.139], [2.217, 7.725, 20.075], [4.958, 3.702, 20.075], [5.547, 0.173, 20.985], [0.199, 8.239, 20.89], [2.95, 4.222, 20.871], [0.591, 1.636, 20.945], [3.261, 9.65, 20.918], [5.974, 5.655, 20.884], [5.665, 9.282, 21.878], [0.318, 5.243, 21.82], [2.986, 1.217, 21.889], [0.696, 10.688, 21.901], [3.399, 6.686, 21.816], [6.061, 2.653, 21.9]]}}], "notes_on_the_results": {"notes": ["in cells 1, 2 and 3 the two interfaces together are rich in the semiconductor's anions, as the search could choose among a face's endings and add atoms; a real contact with fewer to draw on could have another barrier", "the search could add or remove atoms at the chemical potentials given, as if from a reservoir, and the interface energy includes what that gained; had the two crystals been their only source, with pure elements left over or the alloy's proportions shifted, the same cells would give 2.07 J/m², or less if those elements reacted in turn", "along (001) this ordered alloy is a stack of pure planes, and the search tried only three of each face's four endings, so which parent compound's layer meets the contact, and a surplus of up to a plane, may come from that limit or from only a slight preference"]}, "run_times": ["structure search with the learned potential PET-MAD, 5 runs (213 to 253 atoms): 766 to 1,041 s each on 16 vCPUs (Intel Xeon).", "r²SCAN relaxation in our DFT code, 2 runs (213 to 216 atoms): 325 to 460 s each on 16 vCPUs (AMD EPYC).", "r²SCAN single point in our DFT code (213 atoms): 1,028 s on 60 vCPUs (AMD EPYC).", "r²SCAN relaxation in our DFT code, 2 runs (233 to 253 atoms): 185 to 468 s each on 60 vCPUs (AMD EPYC).", "r²SCAN single point in our DFT code, 3 runs (216 to 253 atoms): 269 to 394 s each on 60 vCPUs (AMD EPYC)."]}